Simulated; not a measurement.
{"formula": "NaSnAsSe3", "space_group": "P2_1/m", "property": "Bader charges", "method": {"name": "r²SCAN+rVV10, with Bader's analysis of the density", "program": "our DFT code", "known_error": "In our tests on over 100 crystals, our DFT code's and VASP's mean charges of an element differed by 0.01 e in the median, and by about 0.3 e at most, in perchlorates, where our DFT code's match a calculation with all the electrons."}, "notes": ["Sites are numbered by element in the order of the structure's list, and are given only where an element's atoms differ by 0.05 e or more.", "A Bader charge is not an oxidation state: in a salt it's usually smaller, and in an alloy it also counts how the atoms share the space.", "Our own script averages the atoms' charges, and gives any maximum of the density on a bond between two like atoms of a non-metal or metalloid to those atoms.", "The values leave out spin–orbit coupling."], "caution": "The crystal's structure or ground state is in some doubt; see the notes after the results.", "values": {"mean_charges_e": {"Na": 0.85, "Sn": 0.94, "As": 0.63, "Se": -0.81}, "charges_of_unlike_sites_e": {"Se1": -0.98, "Se2": -0.68, "Se3": -0.76}, "mean_basin_volumes_Å3": {"Na": 9.6, "Sn": 23.5, "As": 18.8, "Se": 32.1}}, "structure": {"cell": {"a": 7.256, "b": 3.999, "c": 10.218, "beta": 91.09}, "sites": [["Na", "2e", 0.0728, 0.25, 0.1597], ["Sn", "2e", 0.7562, 0.25, 0.4916], ["As", "2e", 0.4598, 0.25, 0.8429], ["Se", "2e", 0.094, 0.25, 0.6617], ["Se", "2e", 0.4236, 0.25, 0.3036], ["Se", "2e", 0.7195, 0.25, -0.0016]], "relaxed_in": "r²SCAN+rVV10", "starting_structure": "a calculated one from the Alexandria database"}, "ground_state": {"method": "r²SCAN+rVV10", "program": "our DFT code", "energy_above_hull_meV_per_atom": 64, "magnetic_order": "none"}, "notes_on_the_results": {"notes": ["The remaining notes are on the crystal's structure and ground state.", "The crystal's relaxation moved far from the starting structure.", "The crystal's strongest bonds, judged by their lengths, formed layers before its relaxation, and now form a three-dimensional network.", "In r²SCAN+rVV10, a gap as narrow as this crystal's is often half the real one, or less."]}, "run_times": {"this_property": ["Our DFT code, r²SCAN+rVV10 single point with Bader charges (12 atoms, 140 k-points): 13 s on 16 vCPUs (Intel Xeon)."]}}